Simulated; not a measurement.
{"formula": "HgF", "space_group": "I4/mmm", "property": "relaxed structure and ground state", "method": {"name": "LDA", "program": "dft", "in_general": "The crystal is relaxed with density functional theory in a plane-wave PAW code, using LDA, the local density approximation, with spin. DFT starts from a learned potential's guess (PET-MAD or PET-OMat) where that lies near the starting structure, and from the starting structure too where the guess goes far. A few collinear magnetic orders are tried wherever a moment survives, and the relaxation keeps the starting symmetry unless such an order lowers it. All this is at 0 K, for perfectly ordered crystals, without zero-point energy, spin–orbit coupling, a Hubbard U or long-range dispersion forces.", "caveats": ["Its PAW files were made for PBE, and in tests two programs' LDA formation energies typically differed by 0.01 eV per atom, and by 0.02 in oxides."]}, "values": {"volume_Å3_per_atom": 17.01, "density_g_per_cm3": 10.72, "formation_energy_eV_per_atom": -1.299, "band_gap_eV": 1.31, "least_direct_gap_eV": 2.65, "magnetic_order": "none"}, "structure": {"cell": {"a": 3.536, "c": 10.886}, "sites": [["Hg", "4e", 0, 0, 0.1151], ["F", "4e", 0, 0, 0.3107]], "relaxed_in": "LDA", "starting_structure": "a measured one from the Crystallography Open Database", "before_relaxation": {"space_group": "I4/mmm", "cell": {"a": 3.66, "c": 10.9}, "sites": [["Hg", "4e", 0, 0, 0.111], ["F", "4e", 0, 0, 0.323]]}}, "measured": ["Measured at an unlisted temperature: a = 3.660 Å and c = 10.900 Å (Wyckoff, Crystal Structures, volume 1, 1963; COD 9008977). The relaxed volume is 6.8% smaller. In the measured cell, the relaxed fractional coordinates put every atom within 0.14 Å of its measured place."], "notes_on_the_results": {"notes": ["Relaxed HgF: space group I4/mmm, 4 atoms in the primitive cell, 17.01 Å³ per atom, 10.72 g/cm³", "Neighbours: Hg has 5 F (1 at 2.13 and 4 at 2.63 Å) and 1 Hg at 2.51 Å. F has 5 Hg (1 at 2.13 and 4 at 2.63 Å).", "The strongest bonds, judged by their lengths, form separate Hg₂F₂ groups, and the shortest contact between those is Hg–F at 2.63 Å.", "Formation energy: −1.299 eV per atom, from solid Hg (space group R-3m) and F₂ molecules.", "Magnetism: no moments survive from a start with parallel spins.", "Band gap (LDA): 1.31 eV, indirect, from the zone-boundary point k = (0.5, 0.5, 0.5) to the zone-boundary point k = (0, 0, 1). The least direct gap is 2.65 eV, at the zone-boundary point k = (0, 0, 1). Here k is in the reciprocal axes of the conventional cell."]}, "run_times": {"this_calculation": ["LDA single point (4 atoms, 147 k-points, spin-polarised): 2 s on 4 vCPUs (AMD EPYC).", "LDA relaxation, 2 runs (4 atoms): 3 s (147 k-points, 8 steps) and 4 s (576 k-points, 2 steps) on 4 vCPUs (AMD EPYC).", "LDA single point with band energies, 2 runs (4 atoms, 147 k-points): 3 s (bands at 87 k-points) and 6 s (bands at 14 k-points) on 4 vCPUs.", "Together these used 72 vCPU-seconds."]}}